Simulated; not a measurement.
{"subject": "A step of wet etching: the Si–Si bond of Si(OH)₃–SiH₂SiH₃, attacked in water by HF₂⁻, with 3 further water molecules", "context": "The cluster is a free molecule that stands for one site of silicon, with no lattice to hold it. The etchant is met in buffered and dilute HF. Clusters and etchants are crossed systematically, so this needn't be a workable etch, and one step's rate isn't a film's etch rate.", "cluster_smiles": "O[Si:1](O)(O)[SiH2:2][SiH3]", "etchant_smiles": "[F-:3].F", "numbered_atoms": "1 is the centre, 2 leaves it, and 3 or an atom like it attacks. Protons on N, O, S and halogens are free to move, so the names are of the starting forms.", "total_charge": -1, "method": {"search": "A learned potential (OrbMol-v2), with a correction for the solvent that we fitted to DFT, searched at random for the complexes, intermediates and saddles, with protons passing directly or by way of the other molecules. It kept only paths on which the named etchant breaks the named bond, though a water may bind the centre too, and which leave the cluster's other bonds whole. So an attack by another of the molecules, on another bond or on a capping group may be faster. Most of that search ran on a quicker network that we taught to copy the potential, which then refined the lowest. All structures are closed shells, so no path by way of radicals, or of the solid's own electrons and holes, was searched.", "structures_and_vibrations": "B3LYP-D4 in PySCF, in a C-PCM continuum of water with SMD's radii (but at least 2 Å for metals), then converged the lowest candidates, followed each saddle downhill to both its ends by relaxations in short steps, and gave the vibrations, by differences of its forces. Its basis is def2-SVP on H to F, and def2-TZVP on heavier atoms without the main groups' f functions, with diffuse functions on N, chalcogens and halogens. Every structure, vibration and energy here is from DFT or beyond. ", "energies": "Final energies are single points by PySCF, in the def2-TZVPD basis with density fitting, in SMD's continuum of water at 25 °C, with SMD18's radii for Br and I and at least 2 Å for each metal. Elements past Kr have def2's scalar-relativistic core potentials, and there is no other relativity, no spin–orbit coupling and no counterpoise correction. The second continuum is C-PCM, with 1.2 times the van der Waals radii (1.32 Å for H, and at least 2.4 Å for metals) and no surface tensions. The values in a vacuum are on the same structures. There most ions with two or more negative charges don't bind their last electrons, which only the basis holds in. CCSD(T) is a composite estimate of its basis limit in a vacuum, with ωB97M-V's solvation energy added: Hartree–Fock in quadruple zeta, MP2's correlation extrapolated from triple and quadruple zeta (both by PySCF), and Psi4's DLPNO-CCSD(T) less its local MP2 in triple zeta, with its normal cut-offs, but for a tight one on pairs and looser ones on triples. The bases are jun-cc-pV(n+d)Z for H, B to F and Al to Cl, cc-pwCVnZ for the d block, and aug-cc-pwCVnZ less its highest diffuse shell for the heavier p block, with core potentials from Cu on. The d block's outer cores and the heavier p block's d shells are correlated, and other cores are frozen. On 14 small reactions of ours, the local approximation was 0.014 eV (0.6% of their mean size) from canonical CCSD(T) on average, and at most 0.04 eV (3%), and bound every complex a little too weakly.", "charges_and_bond_orders": "Charges, Wiberg's bond orders (both in intrinsic atomic orbitals) and frontier levels are ωB97M-V's in SMD. Atoms are numbered by their lines in that point's own structure, and angles are in degrees.", "free_energies": "A free energy adds to each method's energy the zero-point and thermal terms of a rigid rotor and harmonic oscillator, with Grimme's free-rotor entropy for soft modes, at 1 mol/L. Each state is the lowest arrangement that was found for it, with no symmetry number or entropy of conformers, so values are for one bond. Changes of conformer and of hydrogen bonds, the moves of protons away from an intermediate's centre or within the reactants' and products' complexes, and a metal's uptake of water are all taken to be fast.", "barriers_and_rates": "The barrier is the largest rise in free energy along the path, from the separate reactants, their complex, or any intermediate that is reached before that rise's top. B3LYP-D4, with estimated thermal terms, judges which minima off the path are so reached. But where such a minimum seemed deep enough to raise the barrier, and its way in lay within about 30 kJ/mol of that top, ωB97M-V at 25 °C settles it for all methods. Every method's barrier is along the path that is lowest by ωB97M-V, which needn't be its own lowest. Rates are Eyring's, with no tunnelling or recrossing. The continuum is that of pure water at 25 °C at every temperature, which is a rough stand-in for a hot or concentrated bath, and its own entropy is counted in the energy. Bringing molecules together costs a gas's entropy here, so a barrier from the separate reactants probably grows too fast with temperature, by roughly 15 kJ/mol in 100 K, and these rates give no reliable activation energy."}, "known_errors": "These calculations missed their check against measurements, in every method. On 31 measured rates of molecules in water, ωB97M-V's barriers are 13 kJ/mol (17%) off on average, which is over a hundredfold in rate. It orders 49 of 53 clearly different pairs of molecules' rates rightly, but its differences are about as far off as the measured ones are large. Against 19 etch rates of Si, Ge and their compounds, each taken as one site's barrier, it's 27 kJ/mol (30%) off, and orders only 16 of 21 clear pairs rightly, so it doesn't predict selectivities. Its 22 activation energies are 30 kJ/mol (51%) too low on average. No molecule tested an oxidation, fluoride's attack on Si, or any bond of Si or Ge but Si–O, and nothing tested HfO₂, ZrO₂, a low-k film or any III–V compound but AlN. For Si–Si and Si–H bonds, ωB97M-V's barriers are 4 kJ/mol (5%) off on average against five etch rates of silicon, in baths with no oxidant. In our own tests, three new searches in place of the one, with an earlier and less thorough way of following them up, moved 102 barriers by 4 kJ/mol (6%) on average, 13 of them by over 10, and by at most 26. Converging and vibrating the structures again in a triple-zeta basis on every atom moved 21 smaller cases' barriers by 1.2 kJ/mol (1.4%) on average, and by at most 4. The forces leave out the grid's response. Adding it, on a finer grid, moved 34 structures' free energies by 0.3 kJ/mol on average (0.4% of a typical barrier), and by at most 3.", "separate_reactants": {"about": "The zero of every level is the cluster alone at 1 mol/L, and the etchant together with its waters at 1 mol/L, each in the continuum. The etchant's waters are arranged as in a further search, for forms with fewer hydrogen bonds, whose softer vibrations lower the free energy. ", "cluster": {"centre": "Si2", "centre's_charge": 1.58, "centre's_neighbours": [{"atoms": "Si2–Si5", "group": "SiH₂(Si), which leaves", "length_ang": 2.338, "bond_order": 0.89, "charge": 0.1}, {"atoms": "Si2–O1", "group": "OH", "length_ang": 1.652, "bond_order": 0.74, "charge": -0.91, "hydrogen_bonds_accepted": 0, "angle_from_the_leaving_atom": 114}, {"atoms": "Si2–O3", "group": "OH", "length_ang": 1.648, "bond_order": 0.73, "charge": -0.92, "hydrogen_bonds_accepted": 0, "angle_from_the_leaving_atom": 113}, {"atoms": "Si2–O4", "group": "OH", "length_ang": 1.645, "bond_order": 0.76, "charge": -0.91, "hydrogen_bonds_accepted": 0, "angle_from_the_leaving_atom": 106}], "highest_filled_eV": -9.724, "lowest_empty_eV": 0.733}, "etchant_with_its_waters": {"molecules": "HF₂⁻ + 3 H₂O", "highest_filled_eV": -11.33, "imaginary_modes_counted_as_real_per_cm": ["52i"]}}, "mechanism": "associative: the centre takes a new group, and the bond breaks afterwards", "lowest_path_found": [{"point": "the reactants' complex", "molecules": "Si₃H₈O₃ + HF₂⁻ + 3 H₂O", "free_energy_at_25_C_kJ_per_mol": {"ωB97M-V": 18.5, "PBE0-D3(BJ)": 12.5, "r²SCAN-D4": 6.9, "LC-ωPBE-D3(BJ)": 23.1, "ωB97M-V in C-PCM": 11.1}, "energy_without_thermal_terms_by_ωB97M-V_kJ_per_mol": -61.1, "centre": "Si2", "centre's_charge": 1.53, "centre's_neighbours": [{"atoms": "Si2–Si5", "group": "SiH₂(Si), which leaves", "length_ang": 2.339, "bond_order": 0.9, "charge": 0.12}, {"atoms": "Si2–O1", "group": "OH", "length_ang": 1.64, "bond_order": 0.79, "charge": -0.94, "hydrogen_bonds_accepted": 0, "angle_from_the_leaving_atom": 108}, {"atoms": "Si2–O3", "group": "OH", "length_ang": 1.645, "bond_order": 0.77, "charge": -0.94, "hydrogen_bonds_accepted": 0, "angle_from_the_leaving_atom": 107}, {"atoms": "Si2–O4", "group": "OH", "length_ang": 1.656, "bond_order": 0.72, "charge": -0.92, "hydrogen_bonds_accepted": 1, "angle_from_the_leaving_atom": 113}]}, {"point": "saddle 1", "what": "Between the two ends of its descents, Si2–F8 forms.", "unstable_mode_per_cm": "144i", "that_mode_mostly_changes": ["Si2–F8"], "free_energy_at_25_C_kJ_per_mol": {"ωB97M-V": 61.0, "PBE0-D3(BJ)": 61.9, "r²SCAN-D4": 54.1, "LC-ωPBE-D3(BJ)": 67.5, "ωB97M-V in C-PCM": 51.7}, "energy_without_thermal_terms_by_ωB97M-V_kJ_per_mol": -17.9, "centre": "Si2", "centre's_charge": 1.55, "centre's_neighbours": [{"atoms": "Si2–Si5", "group": "SiH₂(Si), which leaves", "length_ang": 2.328, "bond_order": 0.88, "charge": 0.12}, {"atoms": "Si2–O1", "group": "OH", "length_ang": 1.693, "bond_order": 0.64, "charge": -0.86, "hydrogen_bonds_accepted": 1, "angle_from_the_leaving_atom": 105}, {"atoms": "Si2–O3", "group": "OH", "length_ang": 1.663, "bond_order": 0.72, "charge": -0.89, "hydrogen_bonds_accepted": 1, "angle_from_the_leaving_atom": 116}, {"atoms": "Si2–O4", "group": "OH", "length_ang": 1.658, "bond_order": 0.74, "charge": -0.92, "hydrogen_bonds_accepted": 0, "angle_from_the_leaving_atom": 118}, {"atoms": "Si2–F8", "group": "F", "length_ang": 2.329, "bond_order": 0.17, "charge": -0.72, "hydrogen_bonds_accepted": 1, "angle_from_the_leaving_atom": 76}]}, {"point": "intermediate 1", "what": "an adduct", "molecules": "Si₃H₈O₃F⁻ + HF + 3 H₂O", "free_energy_at_25_C_kJ_per_mol": {"ωB97M-V": 34.3, "PBE0-D3(BJ)": 35.8, "r²SCAN-D4": 26.1, "LC-ωPBE-D3(BJ)": 41.1, "ωB97M-V in C-PCM": 27.9}, "energy_without_thermal_terms_by_ωB97M-V_kJ_per_mol": -44.1, "centre": "Si2", "centre's_charge": 1.57, "centre's_neighbours": [{"atoms": "Si2–Si5", "group": "SiH₂(Si), which leaves", "length_ang": 2.351, "bond_order": 0.86, "charge": 0.09}, {"atoms": "Si2–O1", "group": "OH", "length_ang": 1.8, "bond_order": 0.5, "charge": -0.82, "hydrogen_bonds_accepted": 1, "angle_from_the_leaving_atom": 94}, {"atoms": "Si2–O3", "group": "OH", "length_ang": 1.688, "bond_order": 0.69, "charge": -0.88, "hydrogen_bonds_accepted": 1, "angle_from_the_leaving_atom": 119}, {"atoms": "Si2–O4", "group": "OH", "length_ang": 1.693, "bond_order": 0.68, "charge": -0.88, "hydrogen_bonds_accepted": 1, "angle_from_the_leaving_atom": 123}, {"atoms": "Si2–F8", "group": "F", "length_ang": 1.766, "bond_order": 0.45, "charge": -0.67, "hydrogen_bonds_accepted": 0, "angle_from_the_leaving_atom": 87}]}, {"point": "saddle 2", "what": "Between the two ends of its descents, Si2–Si5 breaks and H14 moves from O4 to Si5.", "unstable_mode_per_cm": "45i", "that_mode_mostly_changes": ["Si2–Si5"], "free_energy_at_25_C_kJ_per_mol": {"ωB97M-V": 53.8, "PBE0-D3(BJ)": 56.9, "r²SCAN-D4": 52.9, "LC-ωPBE-D3(BJ)": 78.6, "ωB97M-V in C-PCM": 46.5}, "energy_without_thermal_terms_by_ωB97M-V_kJ_per_mol": -9.0, "centre": "Si2", "centre's_charge": 1.94, "centre's_neighbours": [{"atoms": "Si2–Si5", "group": "SiH₂(Si), which leaves", "length_ang": 3.32, "bond_order": 0.17, "charge": -0.37}, {"atoms": "Si2–O1", "group": "OH", "length_ang": 1.643, "bond_order": 0.73, "charge": -0.88, "hydrogen_bonds_accepted": 1, "angle_from_the_leaving_atom": 80}, {"atoms": "Si2–O3", "group": "OH", "length_ang": 1.631, "bond_order": 0.77, "charge": -0.9, "hydrogen_bonds_accepted": 0, "angle_from_the_leaving_atom": 80}, {"atoms": "Si2–O4", "group": "OH", "length_ang": 1.65, "bond_order": 0.7, "charge": -0.86, "hydrogen_bonds_accepted": 2, "angle_from_the_leaving_atom": 79}, {"atoms": "Si2–F8", "group": "F", "length_ang": 1.615, "bond_order": 0.6, "charge": -0.6, "hydrogen_bonds_accepted": 0, "angle_from_the_leaving_atom": 178}], "other_imaginary_modes_counted_as_real_per_cm": ["8i"]}, {"point": "the products' complex", "molecules": "SiH₃O₃F + Si₂H₆ + F⁻ + 3 H₂O", "free_energy_at_25_C_kJ_per_mol": {"ωB97M-V": -100.5, "PBE0-D3(BJ)": -82.8, "r²SCAN-D4": -104.7, "LC-ωPBE-D3(BJ)": -82.8, "ωB97M-V in C-PCM": -106.9}, "energy_without_thermal_terms_by_ωB97M-V_kJ_per_mol": -175.6, "centre": "Si2", "centre's_charge": 1.97, "centre's_neighbours": [{"atoms": "Si2–Si5", "group": "SiH₃(Si), which leaves", "length_ang": 4.108, "bond_order": 0, "charge": 0.39}, {"atoms": "Si2–O1", "group": "OH", "length_ang": 1.617, "bond_order": 0.8, "charge": -0.96, "hydrogen_bonds_accepted": 0}, {"atoms": "Si2–O3", "group": "OH", "length_ang": 1.625, "bond_order": 0.78, "charge": -0.95, "hydrogen_bonds_accepted": 0}, {"atoms": "Si2–O4", "group": "OH", "length_ang": 1.623, "bond_order": 0.78, "charge": -0.94, "hydrogen_bonds_accepted": 0}, {"atoms": "Si2–F7", "group": "F", "length_ang": 1.617, "bond_order": 0.6, "charge": -0.59, "hydrogen_bonds_accepted": 0}]}], "barrier": {"at_25_C_kJ_per_mol": {"ωB97M-V": 61.0, "PBE0-D3(BJ)": 61.9, "r²SCAN-D4": 54.1, "LC-ωPBE-D3(BJ)": 78.6, "ωB97M-V in C-PCM": 51.7}, "range_over_the_methods_kJ_per_mol": 26.9, "that_range_as_percent_of_ωB97M-V's_barrier": 44, "by_ωB97M-V_it_runs": "from the separate reactants to saddle 1", "its_parts_by_ωB97M-V_kJ_per_mol": {"energy_in_a_vacuum": -77.3, "the_continuum": 59.4, "zero_point_energy": 16.3, "thermal_enthalpy": -6.8, "minus_T_times_entropy": 69.4}, "the_same_rise_by_the_structures'_B3LYP-D4_kJ_per_mol": 59.3}, "rates": [{"celsius": 25, "barrier_by_ωB97M-V_kJ_per_mol": 61.0, "log10_of_the_rate_per_second_with_1_mol_per_L_of_etchant": {"ωB97M-V": 2.1, "PBE0-D3(BJ)": 2.0, "r²SCAN-D4": 3.3, "LC-ωPBE-D3(BJ)": -1.0, "ωB97M-V in C-PCM": 3.7}, "log10_of_the_dilute_rate_constant_from_the_separate_reactants_by_ωB97M-V_L_per_mol_s": 2.1}, {"celsius": 80, "barrier_by_ωB97M-V_kJ_per_mol": 73.5, "log10_of_the_rate_per_second_with_1_mol_per_L_of_etchant": {"ωB97M-V": 2.0, "PBE0-D3(BJ)": 1.9, "r²SCAN-D4": 3.0, "LC-ωPBE-D3(BJ)": -0.3, "ωB97M-V in C-PCM": 3.4}}], "another_path": {"mechanism": "associative: the centre takes a new group, and the bond breaks afterwards", "points": ["the reactants' complex", "saddle 1", "intermediate 1", {"point": "saddle 3", "what": "Between the two ends of its descents, Si2–Si5 breaks.", "unstable_mode_per_cm": "95i", "that_mode_mostly_changes": ["Si2–Si5"], "free_energy_at_25_C_kJ_per_mol": {"ωB97M-V": 54.8, "PBE0-D3(BJ)": 56.7, "r²SCAN-D4": 48.7, "LC-ωPBE-D3(BJ)": 81.6, "ωB97M-V in C-PCM": 49.4}, "energy_without_thermal_terms_by_ωB97M-V_kJ_per_mol": -21.1, "centre": "Si2", "centre's_charge": 1.92, "centre's_neighbours": [{"atoms": "Si2–Si5", "group": "SiH₂(Si), which leaves", "length_ang": 3.251, "bond_order": 0.2, "charge": -0.36}, {"atoms": "Si2–O1", "group": "OH", "length_ang": 1.647, "bond_order": 0.72, "charge": -0.88, "hydrogen_bonds_accepted": 1, "angle_from_the_leaving_atom": 80}, {"atoms": "Si2–O3", "group": "OH", "length_ang": 1.634, "bond_order": 0.77, "charge": -0.9, "hydrogen_bonds_accepted": 0, "angle_from_the_leaving_atom": 82}, {"atoms": "Si2–O4", "group": "OH", "length_ang": 1.644, "bond_order": 0.73, "charge": -0.88, "hydrogen_bonds_accepted": 1, "angle_from_the_leaving_atom": 81}, {"atoms": "Si2–F8", "group": "F", "length_ang": 1.629, "bond_order": 0.58, "charge": -0.59, "hydrogen_bonds_accepted": 1, "angle_from_the_leaving_atom": 178}]}, {"point": "intermediate 2", "what": "an intermediate with the bond broken and a new group on the centre", "molecules": "SiH₃O₃F + Si₂H₅⁻ + F⁻ + H₃O⁺ + 2 H₂O", "free_energy_at_25_C_kJ_per_mol": {"ωB97M-V": 35.1, "PBE0-D3(BJ)": 31.4, "r²SCAN-D4": 15.6, "LC-ωPBE-D3(BJ)": 58.7, "ωB97M-V in C-PCM": 32.4}, "energy_without_thermal_terms_by_ωB97M-V_kJ_per_mol": -49.0, "centre": "Si2", "centre's_charge": 1.99, "centre's_neighbours": [{"atoms": "Si2–Si5", "group": "SiH₂(Si), which leaves", "length_ang": 4.283, "bond_order": 0, "charge": -0.33}, {"atoms": "Si2–O1", "group": "OH", "length_ang": 1.634, "bond_order": 0.75, "charge": -0.9, "hydrogen_bonds_accepted": 1, "angle_from_the_leaving_atom": 46}, {"atoms": "Si2–O3", "group": "OH", "length_ang": 1.623, "bond_order": 0.78, "charge": -0.93, "hydrogen_bonds_accepted": 0, "angle_from_the_leaving_atom": 147}, {"atoms": "Si2–O4", "group": "OH", "length_ang": 1.619, "bond_order": 0.79, "charge": -0.94, "hydrogen_bonds_accepted": 0, "angle_from_the_leaving_atom": 70}, {"atoms": "Si2–F7", "group": "F", "length_ang": 1.606, "bond_order": 0.62, "charge": -0.59, "hydrogen_bonds_accepted": 0, "angle_from_the_leaving_atom": 105}]}, {"point": "saddle 4", "what": "Between the two ends of its descents, H12 moves from O1 to Si5.", "unstable_mode_per_cm": "946i", "that_mode_mostly_changes": ["O1–H12", "Si5–H12"], "free_energy_at_25_C_kJ_per_mol": {"ωB97M-V": 34.2, "PBE0-D3(BJ)": 28.6, "r²SCAN-D4": 13.0, "LC-ωPBE-D3(BJ)": 55.5, "ωB97M-V in C-PCM": 28.3}, "energy_without_thermal_terms_by_ωB97M-V_kJ_per_mol": -30.2, "note": "By ωB97M-V, with the thermal terms, it lies under a neighbouring minimum, and so is no barrier from that side.", "centre": "Si2", "centre's_charge": 1.97, "centre's_neighbours": [{"atoms": "Si2–Si5", "group": "SiH₂(Si), which leaves", "length_ang": 4.115, "bond_order": 0, "charge": -0.14}, {"atoms": "Si2–O1", "group": "OH", "length_ang": 1.608, "bond_order": 0.83, "charge": -0.98, "hydrogen_bonds_accepted": 1, "angle_from_the_leaving_atom": 41}, {"atoms": "Si2–O3", "group": "OH", "length_ang": 1.629, "bond_order": 0.77, "charge": -0.95, "hydrogen_bonds_accepted": 0, "angle_from_the_leaving_atom": 149}, {"atoms": "Si2–O4", "group": "OH", "length_ang": 1.635, "bond_order": 0.75, "charge": -0.94, "hydrogen_bonds_accepted": 0, "angle_from_the_leaving_atom": 77}, {"atoms": "Si2–F8", "group": "F", "length_ang": 1.619, "bond_order": 0.6, "charge": -0.6, "hydrogen_bonds_accepted": 0, "angle_from_the_leaving_atom": 103}], "other_changing_bonds": [{"atoms": "O1–H12", "length_ang": 1.203, "bond_order": 0.42}, {"atoms": "Si5–H12", "length_ang": 1.874, "bond_order": 0.5}]}, "the products' complex"], "barrier_at_25_C_kJ_per_mol": {"ωB97M-V": 61.0, "PBE0-D3(BJ)": 61.9, "r²SCAN-D4": 54.1, "LC-ωPBE-D3(BJ)": 81.6, "ωB97M-V in C-PCM": 51.7}}, "net_reaction": {"about": "That bond's reaction with the neutral reagent, between separate molecules in the continuum with no explicit water, each at 1 mol/L but for water, which is pure. Against eight measured equilibria, ωB97M-V's net reactions are 28 kJ/mol (109%) too favourable for the four in which HF replaces a borate's OH, and 6 (47%) off on average for the rest. Against the NBS tables (Wagman et al., J. Phys. Chem. Ref. Data 11, Suppl. 2, 1982), ωB97M-V in SMD hydrates a lone HF 14 kJ/mol (43%) too weakly, and a water 4 kJ/mol (16%) too strongly, which by itself makes the side with HF too high.", "smiles": "F + O[Si](O)(O)[SiH2][SiH3] >> O[Si](O)(O)F + [SiH3][SiH3]", "free_energy_at_25_C_kJ_per_mol": {"ωB97M-V": -160.7, "PBE0-D3(BJ)": -139.9, "r²SCAN-D4": -157.8, "LC-ωPBE-D3(BJ)": -145.6, "CCSD(T)": -158.2, "ωB97M-V in C-PCM": -162.2}, "energy_without_thermal_terms_by_ωB97M-V_kJ_per_mol": -148.6}, "other_saddles_or_held_points": {"about": "These are the structures' own B3LYP-D4 energies, with no thermal terms, above the reactants' complex. None is on the paths above.", "list": [{"between": ["the reactants' complex", "an adduct"], "is_a_saddle": true, "energy_kJ_per_mol": 61.3, "changing_bonds_ang": ["O–H 1.39", "Si–F 2.33", "F–H 1.02"]}, {"between": ["intermediate 2", "an adduct"], "is_a_saddle": true, "energy_kJ_per_mol": 91.4, "changing_bonds_ang": ["O–H 1.38", "Si–Si 2.97", "F–H 1.02"]}]}, "starts_in_the_search": 7926, "series": ["Si(OH)₃ bound to a larger piece of Si or SiGe, in which what changes is the group that leaves", "Si(OH)₃–SiH₂SiH₃ with each etchant"], "structures_ang": {"the separate cluster": ["O 2.180 -1.442 1.028", "Si 0.736 -1.077 0.314", "O 0.755 -1.881 -1.124", "O -0.550 -1.657 1.159", "Si 0.355 1.218 0.075", "Si -1.816 1.580 -0.737", "H 2.415 -1.001 1.859", "H 1.518 -1.772 -1.714", "H -0.587 -2.600 1.388", "H 0.531 1.905 1.384", "H 1.355 1.771 -0.880", "H -2.069 3.025 -0.982", "H -2.816 1.085 0.245", "H -2.006 0.845 -2.016"], "the reactants' complex": ["O -0.957 -0.678 -2.355", "Si -0.458 -0.772 -0.796", "O 1.180 -0.778 -0.643", "O -1.075 0.553 -0.019", "Si -1.226 -2.790 0.101", "Si -0.800 -2.867 2.408", "F 2.401 1.894 1.812", "F 2.448 1.533 -0.460", "O 0.196 2.792 -1.288", "O -0.312 1.589 -3.692", "O -0.087 1.024 2.431", "H -0.723 0.129 -2.890", "H 1.674 0.083 -0.611", "H -0.751 0.730 0.908", "H -2.690 -2.940 -0.126", "H -0.544 -3.941 -0.556", "H -1.605 -1.838 3.117", "H -1.146 -4.198 2.976", "H 0.638 -2.605 2.679", "H 2.445 1.735 0.756", "H 1.086 2.456 -1.033", "H -0.405 2.181 -0.812", "H 0.511 1.485 -4.194", "H -0.064 2.122 -2.893", "H 0.819 1.377 2.275", "H -0.556 1.726 2.906"], "saddle 1": ["O -1.019 0.056 -1.554", "Si -0.252 0.647 -0.166", "O -1.348 0.190 0.998", "O -0.287 2.244 -0.610", "Si 1.806 -0.439 -0.108", "Si 3.481 0.983 -0.928", "F -2.315 1.277 -3.213", "F 0.896 1.683 1.576", "O -0.411 0.776 3.529", "O -1.422 -2.597 -1.638", "O -2.354 -2.374 0.921", "H -1.140 -0.930 -1.635", "H -1.115 0.366 1.942", "H 0.164 2.762 0.078", "H 1.797 -1.644 -0.995", "H 2.167 -0.922 1.252", "H 3.657 2.179 -0.062", "H 4.798 0.294 -1.028", "H 3.119 1.457 -2.292", "H -0.580 -3.079 -1.624", "H 0.202 1.233 2.874", "H -0.907 1.487 3.961", "H -1.782 0.786 -2.522", "H -1.774 -2.662 -0.715", "H -2.059 -1.433 0.996", "H -3.321 -2.340 0.964"], "intermediate 1": ["O -0.504 0.142 -0.957", "Si 0.165 0.465 0.683", "O 0.440 2.061 0.205", "O -1.334 0.105 1.383", "Si 1.901 -1.107 0.472", "Si 3.878 0.107 0.112", "F -2.400 1.218 -1.850", "F 0.822 0.829 2.282", "O -1.585 3.651 -0.905", "O -1.215 -2.451 -1.483", "O -2.824 -2.085 0.690", "H -0.668 -0.812 -1.166", "H 0.846 2.587 0.909", "H -1.333 0.201 2.348", "H 1.758 -2.073 -0.654", "H 2.087 -1.912 1.714", "H 4.100 1.081 1.215", "H 5.088 -0.757 0.023", "H 3.787 0.880 -1.158", "H -1.864 -2.444 -0.735", "H -0.829 3.196 -0.475", "H -2.042 2.900 -1.336", "H -1.500 0.725 -1.411", "H -1.755 -2.476 -2.288", "H -2.710 -2.739 1.396", "H -2.307 -1.294 0.984"], "saddle 2": ["O 0.147 -2.040 -0.362", "Si 1.330 -0.939 -0.069", "O 2.666 -0.983 -1.004", "O 0.810 0.541 0.444", "Si 0.076 0.306 -2.879", "Si -1.041 2.383 -2.962", "F -0.715 -3.684 3.563", "F 1.909 -1.522 1.322", "O 2.080 2.070 2.478", "O -1.217 0.387 2.462", "O -1.622 -2.234 1.830", "H -0.350 -1.886 -1.185", "H 2.532 -0.641 -1.905", "H 0.451 1.076 -0.288", "H 0.981 0.492 -4.085", "H -1.005 -0.539 -3.534", "H -0.147 3.510 -2.544", "H -2.185 2.428 -1.997", "H -1.627 2.830 -4.267", "H -0.536 0.569 1.781", "H 1.463 2.008 3.222", "H 1.654 1.548 1.768", "H -1.554 -1.284 2.108", "H -1.959 0.968 2.234", "H -1.078 -3.077 2.844", "H -1.063 -2.287 1.024"], "the products' complex": ["O 0.634 -0.982 1.561", "Si -0.355 -1.380 0.344", "O -0.106 -2.870 -0.254", "O -0.377 -0.277 -0.846", "Si -2.688 1.762 1.594", "Si -3.335 1.568 -0.654", "F -1.840 -1.494 0.973", "F 2.486 0.639 1.060", "O 2.409 -3.211 -1.094", "O 0.836 2.054 -0.345", "O 3.450 -0.706 -0.950", "H -3.575 0.939 2.459", "H 0.819 -3.058 -0.579", "H 0.016 0.628 -0.694", "H -2.823 3.182 2.018", "H -1.283 1.346 1.817", "H -3.529 0.153 -1.057", "H -4.631 2.279 -0.835", "H -2.337 2.201 -1.553", "H 3.099 -0.175 -0.180", "H 1.392 -0.327 1.396", "H 2.922 -3.765 -0.486", "H 1.286 2.399 -1.131", "H 1.549 1.619 0.201", "H 3.168 -0.217 -1.738", "H 2.816 -2.306 -1.026"], "saddle 3": ["O 0.322 -1.405 -0.528", "Si 1.640 -0.517 -0.093", "O 3.068 -0.875 -0.802", "O 1.368 1.034 0.379", "Si 1.023 0.821 -2.991", "Si -1.213 1.538 -2.741", "F -1.983 -2.394 2.798", "F 1.889 -1.166 1.381", "O 0.207 -0.916 3.764", "O -0.813 1.217 2.223", "O -2.002 -0.862 0.948", "H 0.070 -1.332 -1.462", "H 3.109 -0.553 -1.720", "H 1.272 1.681 -0.338", "H 1.635 2.128 -3.461", "H 0.898 0.119 -4.330", "H -1.359 2.433 -1.549", "H -2.121 0.380 -2.461", "H -1.878 2.283 -3.859", "H -0.464 0.589 2.896", "H 0.874 -1.102 3.081", "H -0.528 -1.526 3.550", "H -1.681 -0.016 1.367", "H -0.064 1.320 1.601", "H -2.014 -1.754 1.983", "H -1.255 -1.125 0.363"], "intermediate 2": ["O -0.388 1.306 -0.063", "Si -0.481 0.818 -1.620", "O -2.041 0.720 -2.059", "O 0.395 -0.515 -1.905", "Si 2.422 0.255 1.479", "Si 3.233 2.033 0.153", "F 0.140 1.960 -2.563", "F -0.599 -2.518 -0.601", "O -3.029 -1.447 -0.751", "O -2.342 -0.042 1.566", "O -0.272 -1.618 1.612", "H 0.368 0.949 0.475", "H -2.548 -0.032 -1.657", "H 0.085 -1.348 -1.448", "H 2.955 0.707 2.825", "H 3.482 -0.769 1.122", "H 4.683 2.391 0.273", "H 3.022 1.765 -1.303", "H 2.499 3.310 0.421", "H -1.853 0.664 1.097", "H -2.217 -2.015 -0.744", "H -0.382 -2.060 0.642", "H -2.811 -0.516 0.844", "H 0.530 -0.976 1.561", "H -1.092 -1.017 1.711", "H -3.757 -2.004 -1.066"], "saddle 4": ["O 1.435 -0.929 0.184", "Si 1.614 -1.717 -1.206", "O 0.959 -3.208 -1.177", "O 1.156 -0.836 -2.505", "Si 1.663 2.138 0.231", "Si 0.152 3.221 1.682", "F -1.200 0.458 -2.327", "F 3.177 -2.006 -1.518", "O -1.445 -3.450 0.018", "O -0.939 -1.114 1.377", "O -2.192 0.660 -0.157", "H 1.558 0.267 0.186", "H 0.059 -3.325 -0.768", "H 0.306 -0.345 -2.445", "H 2.964 2.788 0.650", "H 1.380 2.876 -1.059", "H 0.251 2.711 3.084", "H -1.270 2.966 1.281", "H 0.248 4.710 1.794", "H -2.178 -3.288 -0.596", "H -1.406 -2.645 0.588", "H -2.029 1.546 0.209", "H -0.897 -1.008 2.339", "H -0.002 -1.049 1.038", "H -1.748 0.025 0.477", "H -1.615 0.555 -1.380"]}, "run_times": ["search by a learned potential (OrbMol-v2) plus a model of solvation (26 atoms): 668 s on 32 vCPUs (Intel Xeon).", "convergence of saddles, with the descents to their ends, by B3LYP-D4 in C-PCM water, in PySCF, 6 runs (26 atoms): 691 to 1,236 s each on 8 vCPUs (AMD EPYC).", "relaxation of the lowest candidates by B3LYP-D4 in C-PCM water, in PySCF, 5 runs (26 atoms): 414 to 602 s each on 8 vCPUs (AMD EPYC, Intel Xeon).", "vibrations by B3LYP-D4 in C-PCM water, in PySCF, 9 runs (14 to 26 atoms): 141 to 1,037 s each on 16 vCPUs (AMD EPYC, Intel Xeon).", "def2-TZVPD single points in PySCF, in four functionals in SMD water, and in ωB97M-V also in C-PCM and a vacuum, 14 runs (2 to 26 atoms): 11 to 1,171 s each on 4 vCPUs (AMD EPYC, Intel Xeon).", "search by a learned potential (OrbMol-v2) plus a model of solvation, 2 runs (12 to 14 atoms): 148 to 333 s each on 16 vCPUs (AMD EPYC).", "relaxation of the lowest candidates by B3LYP-D4 in C-PCM water, in PySCF, 5 runs (2 to 14 atoms): 12 to 273 s each on 4 vCPUs (AMD EPYC).", "vibrations by B3LYP-D4 in C-PCM water, in PySCF, 4 runs (2 to 12 atoms): 7 to 189 s each on 4 vCPUs (AMD EPYC).", "search by a learned potential (OrbMol-v2) plus a model of solvation, 3 runs (2 to 8 atoms): 11 to 142 s each on 4 vCPUs (AMD EPYC)."]}